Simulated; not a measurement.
{"formula": "V3(PO4)2", "space_group": "P2_1/c", "property": "dielectric response", "method": {"name": "r²SCAN+U (U = 1 eV on V) finite displacements for the vibrations and the Born charges, by forces and Berry phases, and HSE06 perturbation theory for the electronic permittivity, at 0 K, in its magnetic order and averaged over that order's domains", "program": "dft", "known_error": "In our tests of this method on magnetic insulators in which HSE06 gave a value, most of them with a U, the electronic permittivity was typically 5% from the measured one (12 crystals, whose mean errors reached 10%), and the static one typically 7% (15, many measured at room temperature, whose mean errors reached 21%)."}, "notes": ["Perturbation theory here doesn't take r²SCAN with spin, so the electronic permittivity is HSE06's, on the same structure.", "The indices and the reflectance, at normal incidence, hold well below the gap and above the vibrations, and the polarisability is by Clausius and Mossotti's relation. A single permittivity is a mean over directions, and the single index and the reflectance follow from the mean electronic permittivity. The principal indices are listed lowest first, and the birefringence is their spread.", "Tensors have x along a and y in the plane of a and b, and a Born tensor is that of the atom at its site's listed position, with a row for each direction of the field. An element's sites are numbered in the structure's order.", "The listed frequencies are harmonic, at Γ and transverse, with each degenerate set given once. Stability away from Γ wasn't calculated.", "The remaining notes are on the crystal's structure and ground state.", "In our tests on oxides, the gap in r²SCAN with a U missed measured ones by 0.5 eV on average, and was about as often too wide as too narrow.", "r²SCAN+U can choose the wrong magnetic order, or give one to a crystal that really has none."], "values": {"static_permittivity": 5.27, "electronic_permittivity": 2.94, "ionic_permittivity": 2.34, "refractive_index": 1.71, "principal_refractive_indices": [1.69, 1.725, 1.726], "birefringence": 0.036, "reflectance_below_the_gap": 0.069, "electronic_polarisability_Å3_per_formula_unit": 15.7, "static_permittivity_tensor": [[5.9, 0, 0.11], [0, 4.94, 0], [0.11, 0, 4.98]], "electronic_permittivity_tensor": [[2.97, 0, -0.02], [0, 2.98, 0], [-0.02, 0, 2.86]], "born_charges_e": [{"site": "V1", "mean": 2.13, "tensor": [[1.99, 0.18, -0.11], [-0.06, 2.38, -0.21], [-0.15, 0.06, 2.04]]}, {"site": "V2", "mean": 2.05, "tensor": [[2.24, -0.21, -0.31], [-0.37, 2.16, -0.02], [-0.2, 0.02, 1.75]]}, {"site": "P", "mean": 3.68, "tensor": [[4.15, -0.24, 0.14], [-0.3, 3.26, 0.26], [0.18, 0.24, 3.63]]}, {"site": "O1", "mean": -1.72, "tensor": [[-1.03, -0.16, 0.07], [-0.22, -1.94, -0.58], [0, -0.62, -2.2]]}, {"site": "O2", "mean": -1.67, "tensor": [[-1.62, -0.25, 0.24], [-0.37, -1.84, -0.44], [0.12, -0.47, -1.53]]}, {"site": "O3", "mean": -1.69, "tensor": [[-2.15, -0.05, 0.58], [-0.1, -1.5, 0.31], [0.65, 0.29, -1.44]]}, {"site": "O4", "mean": -1.72, "tensor": [[-2.58, 0.01, -0.67], [0.04, -1.33, -0.08], [-0.68, -0.12, -1.24]]}], "infrared_active_frequencies_cm-1": [76, 86, 136, 140, 170, 207, 219, 222, 229, 236, 236, 245, 249, 293, 305, 315, 323, 329, 345, 368, 389, 447, 455, 494, 499, 545, 559, 590, 592, 624, 629, 950, 959, 986, 998, 1030, 1036, 1055, 1066], "permittivity_that_each_adds": [0.0, 0.13, 0.0, 0.0, 0.02, 0.01, 0.02, 0.0, 0.07, 0.0, 0.02, 0.0, 0.01, 0.0, 0.24, 0.0, 0.27, 0.24, 0.31, 0.01, 0.05, 0.01, 0.06, 0.0, 0.0, 0.04, 0.0, 0.14, 0.13, 0.0, 0.01, 0.03, 0.01, 0.07, 0.08, 0.05, 0.1, 0.21, 0.0], "other_optical_frequencies_cm-1": [91, 100, 113, 130, 149, 153, 166, 210, 228, 237, 253, 275, 302, 305, 328, 333, 360, 378, 450, 456, 474, 479, 543, 550, 600, 601, 606, 622, 958, 962, 991, 1043, 1047, 1057, 1069, 1117], "highest_polar_longitudinal_frequency_cm-1": 1171}, "structure": {"cell": {"a": 5.327, "b": 8.265, "c": 9.184, "beta": 124.16}, "sites": [["V", "2a", 0, 0, 0], ["V", "4e", 0.0019, 0.1433, 0.6118], ["P", "4e", 0.348, 0.6994, 0.3092], ["O", "4e", 0.2018, 0.5831, 0.1515], ["O", "4e", 0.2069, 0.629, 0.7484], ["O", "4e", 0.2652, 0.6469, 0.4389], ["O", "4e", 0.3085, 0.2036, 0.1012]], "relaxed_in": "r²SCAN+U (U = 1 eV on V)", "starting_structure": "a calculated one from the Materials Project"}, "ground_state": {"method": "r²SCAN+U", "program": "dft", "energy_above_hull_meV_per_atom": 81, "magnetic_order": "antiferromagnetic"}, "notes_on_the_results": {"notes": ["Of the 2.34 that the ions add to the mean permittivity, 0.31 comes from the vibration at 345 cm⁻¹ (kinetic energy 50% V, 32% O and 17% P), 0.27 from that at 323 cm⁻¹ (52% V and 44% O) and 0.24 from that at 329 cm⁻¹ (45% O, 44% V and 11% P). The lowest vibration that adds 0.1 or more is at 86 cm⁻¹ (52% V and 46% O), and adds 0.13. The polar vibrations' mean frequency, weighted by what each adds and taken over inverse squares, is 268 cm⁻¹.", "The lowest optical vibration's kinetic energy is 48% V, 41% O and 11% P, and the highest one's 60% O and 40% P.", "The structure's symmetry forbids piezoelectricity.", "For comparison, the crystal was relaxed again and calculated wholly in PBEsol, with a U of 2.4 eV on V. Its volume there is 0.3% smaller. Its gap on the k-mesh is then 2.15 eV. That gives a mean electronic permittivity of 3.30 and a static one of 5.66, with the lowest vibration at 77 cm⁻¹. That relaxation, and any run in PBEsol with phonons or Berry phases, count in this record's times, but not in its values.", "The remaining notes are on the crystal's structure and ground state.", "Another structure of this formula, one from the Materials Project in space group P2_1/c too but with its atoms arranged differently, lies 57 meV per atom below the crystal."]}, "run_times": {"this_property": ["r²SCAN+U finite-difference Γ-point phonons with their ground state (52 atoms, 3×3×3 k-mesh, spin-polarised): 2.3 h on 16 vCPUs (Intel Xeon).", "r²SCAN+U single point with Berry-phase polarisation, 79 runs (52 atoms, 4×4×4 k-mesh, spin-polarised): 86 s to 6.0 min each on 16 vCPUs, summing to 4.8 h.", "HSE06 single point (52 atoms, 8 k-points, spin-polarised): 3.4 min on 16 vCPUs (Intel Xeon).", "HSE06 DFPT permittivity and Born charges with their ground state (52 atoms, 8 k-points, further k-points of its own for the field's response, spin-polarised): 25 min on 32 vCPUs (Intel Xeon).", "PBEsol+U single point, 2 runs (52 atoms, spin-polarised): 25 s (16 k-points) and 57 s (60 k-points) on 16 vCPUs (Intel Xeon).", "PBEsol+U relaxation (52 atoms, 16 k-points, spin-polarised, 7 steps): 63 s on 16 vCPUs (Intel Xeon).", "PBEsol+U single point with band energies, 2 runs (52 atoms, 60 k-points, spin-polarised): 82 s (bands at 28 k-points) and 3.0 min (bands at 61 k-points) on 16 vCPUs (Intel Xeon).", "PBEsol+U DFPT Γ-point phonons, permittivity and Born charges with their ground state (52 atoms, 3×3×3 k-mesh, further k-points of its own for the field's response, spin-polarised): 76 min on 16 vCPUs (Intel Xeon).", "Together these used 150 vCPU-hours."]}}